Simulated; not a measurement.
{"formula": "CeTeSe", "space_group": "Immm", "property": "band gap", "method": {"name": "HSE06, without phonons or spin–orbit coupling", "program": "dft", "known_error": "In our tests HSE06 left no gap in two magnets that are measured to have one of about 1 eV or more."}, "notes": ["The calculation keeps the crystal's symmetry, so it could miss a gap that needs orbitals or charges to order, or atoms to pair.", "The remaining notes are on the crystal's structure and ground state.", "r²SCAN leaves the 4f electron of trivalent Ce at the Fermi level, which can make an insulator a metal. A partly filled 4f shell has several states in r²SCAN, and a calculation can end in one that is up to 0.1 eV per atom above the lowest.", "r²SCAN+rVV10 can give a metal moments that are too large, or that the real one lacks, and can choose the wrong order."], "caution": "Some of these results are doubtful; see the notes after them.", "values": {"band_gap_eV": 0.0, "sizes_of_the_largest_moments_within_atomic_spheres_μB": {"Ce": 0.99}}, "structure": {"cell": {"a": 4.316, "b": 5.894, "c": 13.888}, "sites": [["Ce", "4i", 0, 0, 0.3488], ["Te", "4g", 0, 0.2495, 0], ["Se", "4j", 0.5, 0, 0.2098]], "relaxed_in": "r²SCAN+rVV10", "starting_structure": "a calculated one, made by putting other elements into a structure from the Materials Project or the Crystallography Open Database and relaxing it with the learned potential PET-OMat"}, "ground_state": {"method": "r²SCAN+rVV10", "program": "dft", "energy_above_hull_meV_per_atom": 0, "band_gap_eV": 0.0, "band_gap_with_spin_orbit_eV": 0.0, "magnetic_order": "ferromagnetic", "kind_of_order_is_decided_in_this_method": false}, "notes_on_the_results": {"notes": ["Neither spin has a gap at the Fermi level in HSE06.", "HSE06's state is the lower of two that were found with the d or f orbitals filled differently, by 2 meV per atom.", "The remaining notes are on the crystal's structure and ground state.", "The magnetic order is undecided, since an order that lay near or below parallel spins in rougher runs has no final run on this structure."]}, "run_times": {"this_property": ["HSE06 single point with band energies, with its SCF unconverged (6 atoms, 105 k-points, bands at 12 k-points, spin-polarised): 60 s on 16 vCPUs (AMD EPYC).", "HSE06 single point with band energies, 2 runs (6 atoms, 105 k-points, bands at 12 k-points, spin-polarised): 12 to 28 min each on 16 vCPUs (AMD EPYC).", "PBEsol+U single point, 2 runs (6 atoms, 16 k-points, spin-polarised): 9 to 55 s each on 4 vCPUs (AMD EPYC).", "PBEsol+U search for the lowest filling of the orbitals (6 atoms, 16 k-points, spin-polarised, light settings): 16 s on 4 vCPUs (AMD EPYC).", "Together these used 11 vCPU-hours."]}}